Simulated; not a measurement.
{"formula": "Co3Mn(PO4)4", "space_group": "Pm", "property": "spontaneous polarisation and its reversal", "method": {"name": "r²SCAN+U (U = 2.3 eV on Co and 1.7 eV on Mn), with a search for a non-polar structure from which the Berry phase could be followed, at 0 K", "program": "The DFT code, with our own scripts for that search", "known_error": "The error of these figures isn't known, since our tests against measurement counted no such run."}, "notes": ["Of three far references that were found, DFT was given only the one that a learned potential, PET-OMat, chose after relaxing each itself. No value here is the potential's.", "References were sought only in the cell of the crystal's magnetic order. An antipolar order that needs a larger cell wasn't tried, and could lie far lower, even below the crystal.", "The search can miss a real ferroelectric, as in our tests it did NaNO₂, which reverses by turning its groups.", "The remaining notes are on the crystal's structure and ground state.", "In our tests on oxides, the gap in r²SCAN with a U missed measured ones by 0.5 eV on average, and was about as often too wide as too narrow.", "r²SCAN+U can choose the wrong magnetic order, or give one to a crystal that really has none."], "caution": "Some of these results are doubtful; see the notes after them.", "structure": {"cell": {"a": 4.781, "b": 5.83, "c": 9.62, "beta": 90.06}, "sites": [["Co", "1a", 0, 0, 0], ["Co", "1a", 0.3885, 0, 0.5059], ["Co", "1b", 0.4974, 0.5, 0.9604], ["Mn", "1b", 0.8703, 0.5, 0.4511], ["P", "1a", 0.5622, 0, 0.8241], ["P", "1a", 0.8401, 0, 0.3217], ["P", "1b", 0.0602, 0.5, 0.138], ["P", "1b", 0.3352, 0.5, 0.6366], ["O", "1a", 0.1528, 0, 0.3502], ["O", "1a", 0.2482, 0, 0.8524], ["O", "1a", 0.6062, 0, 0.6668], ["O", "1a", 0.7926, 0, 0.1649], ["O", "1b", 0.1065, 0.5, 0.2953], ["O", "1b", 0.2958, 0.5, 0.7947], ["O", "1b", 0.651, 0.5, 0.6102], ["O", "1b", 0.7461, 0.5, 0.1099], ["O", "2c", 0.2122, 0.2939, 0.0686], ["O", "2c", 0.1862, 0.2925, 0.5686], ["O", "2c", 0.713, 0.2065, 0.8933], ["O", "2c", 0.6871, 0.2053, 0.3918]], "relaxed_in": "r²SCAN+U (U = 2.3 eV on Co and 1.7 eV on Mn)", "starting_structure": "a calculated one from the Materials Project"}, "values": {"spontaneous_polarisation_μC_per_cm2": null, "switching_barrier_upper_bound_meV_per_atom": null, "polar_well_depth_upper_bound_meV_per_atom": null, "ideal_switching_field_upper_bound_MV_per_cm": null}, "ground_state": {"method": "r²SCAN+U", "program": "dft", "energy_above_hull_meV_per_atom": 45, "magnetic_order": "antiferromagnetic", "kind_of_order_is_decided_in_this_method": false}, "notes_on_the_results": {"notes": ["This run failed a check, so its figures are only in these notes, as calculated, and aren't given as values. The non-polar structure that was found is so distant that, without a firm path to it, it says little of the polar well.", "No polarisation or barrier is given. The reference is a non-polar structure halfway to the reversed crystal, but its moments aren't the crystal's. Each atom is taken straight to a nearby place of its kind in the reversed copy, so routes on which a group turns far, and most on which layers slide, aren't tried.", "Relaxed with its symmetry held, the reference has space group P-1, and came out 124 meV per atom above the crystal.", "With its own axes and origin, it has a = 4.891 Å, b = 6.222 Å, c = 9.379 Å, alpha = 86.91°, beta = 76.67° and gamma = 84.6°, with Co at 1a (0, 0, 0), Co at 2i (0.0705, 0.7476, 0.5069), Mn at 1e (0.5, 0.5, 0), P at 2i (0.27, 0.2252, 0.6775), P at 2i (0.3149, 0.2159, 0.181), O at 2i (0.1149, 0.4267, 0.6139), O at 2i (0.1617, 0.04, 0.6077), O at 2i (0.164, 0.4153, 0.1173), O at 2i (0.2199, 0.2, 0.8447), O at 2i (0.2309, 0.0088, 0.1285), O at 2i (0.2696, 0.2178, 0.3453), O at 2i (0.3696, 0.7464, 0.8932) and O at 2i (0.4126, 0.7474, 0.3821).", "The search found only far references, which take a large shear, or a shift of over 1.2 Å for some atom or 0.56 Å as a root mean square. A real crystal may well not switch by so long a route.", "With a U this crystal's electrons have several states, which weren't searched again in the reference. That could therefore lie lower, so its energy, the well's depth and the field aren't given as values. Where a reference slides back into the crystal, it is relaxed again from a symmetric filling of the orbitals, which can leave it tens of meV per atom too high."]}, "run_times": {"this_property": ["The learned potential PET-OMat, screening of polarisation-switching paths (48 atoms, 3 paths): 1.9 min on 4 vCPUs (AMD EPYC).", "r²SCAN+U relaxation, 4 runs (48 atoms, spin-polarised): from 46 s (32 k-points, 2 steps) to 6.3 min (36 k-points, 17 steps) on 16 vCPUs, summing to 11 min.", "r²SCAN+U single point, 2 runs (48 atoms, 72 k-points, spin-polarised): 42 to 84 s each on 16 vCPUs (AMD EPYC).", "r²SCAN+U single point with band energies, 2 runs (48 atoms, 72 k-points, spin-polarised): 2.8 min (bands at 135 k-points) and 6.0 min (bands at 69 k-points) on 16 vCPUs.", "Together these used 6.0 vCPU-hours."]}}